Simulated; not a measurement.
{"formula": "Sr3Ga2Ge2", "space_group": "Immm", "property": "orbital make-up of the electronic states", "method": {"name": "r²SCAN, with Löwdin's projections of the states", "program": "our DFT code", "known_error": "In our tests on 61 crystals, our DFT code and VASP agreed within 0.05 eV on a centre and 1 point on a share nine times in ten, but another choice of orbitals often changes a share by 10 to 60% of itself, and typically moves a centre by 0.1 eV, or by 0.3 for an early metal's d and 0.7 for a metal's p."}, "notes": ["Our DFT code projects the states on free atoms' orbitals, made orthogonal by Löwdin's method, and our own script averages over energy, so counts and shares are approximate.", "A shell's centre is the mean energy of the middle 80% of its filled states, over all its element's atoms, and its marks are the means around their 10% and 90% points. Its count includes its share of the bonds, so a formally empty shell has one too.", "Energies are from the Fermi level, and states are counted down to −17 eV. A shell may have gaps between its marks, so its centre is a mean and needn't be a level. Weight in a distant band can pull a mark far out, and the centre too.", "Densities of states are of both spins, and are converged to about 5%, except beside narrow peaks and in dips. Those at the Fermi level are averaged over about 0.1 eV, so beside a steep edge they take in its tail.", "The rest of the states lies in shells that aren't named, such as most elements' outer s, or in no orbital, as between the atoms. Most metals' empty p shells aren't projected on, so their neighbours' counts and shares take in part of that weight.", "The empty d shell of Sr is projected on for the shares, and not for the counts.", "The d shell of Sr is wide enough to take in part of the neighbours' states, so its weight at the Fermi level can be too high."], "values": {"filled_shells": {"Ga 4s": {"electrons_per_atom": 1.2, "centre_eV": -6.86, "lower_mark_eV": -9.7, "upper_mark_eV": -3.5}, "Ga 4p": {"electrons_per_atom": 2.6, "centre_eV": -2.8, "lower_mark_eV": -8.0, "upper_mark_eV": -0.7}, "Ge 4s": {"electrons_per_atom": 1.5, "centre_eV": -8.37, "lower_mark_eV": -9.7, "upper_mark_eV": -4.6}, "Ge 4p": {"electrons_per_atom": 3.7, "centre_eV": -2.1, "lower_mark_eV": -4.8, "upper_mark_eV": -0.9}}, "states_at_the_fermi_level_per_eV_per_atom": 0.26, "mean_states_per_eV_per_atom_in_ranges_from_the_fermi_level": {"−1.5 to 0 eV": 0.45, "−0.3 to 0 eV": 0.25, "0 to 0.3 eV": 0.25, "0 to 1.5 eV": 0.48}, "shares_at_the_fermi_level_percent": {"Sr 4d": 54, "Ga 4p": 21, "Ge 4p": 16, "Ga 4s": 4, "the rest": 4}, "states_at_the_fermi_level_per_eV_per_atom_of_its_element": {"Sr 4d": 0.33, "Ga 4s": 0.039, "Ga 4p": 0.19, "Ge 4s": 0.002, "Ge 4p": 0.14}}, "structure": {"cell": {"a": 4.211, "b": 4.803, "c": 19.002}, "sites": [["Sr", "2a", 0, 0, 0], ["Sr", "4j", 0.5, 0, 0.1825], ["Ga", "4i", 0, 0, 0.4359], ["Ge", "4j", 0.5, 0, 0.3605]], "relaxed_in": "r²SCAN", "starting_structure": "a calculated one, made by putting other elements into a structure from the Materials Project or the Crystallography Open Database and relaxing it with the learned potential PET-OMat"}, "ground_state": {"method": "r²SCAN", "program": "our DFT code", "energy_above_hull_meV_per_atom": 0, "magnetic_order": "none"}, "notes_on_the_results": {"notes": ["Within 1.5 eV of the Fermi level the density of states, per eV and atom and averaged over about 0.1 eV, is highest (0.84) at −1.25 eV. It stays above half of that from −2.83 to −0.78 eV, which reaches beyond those 1.5 eV. Within 1.5 eV of the Fermi level it is lowest (0.19) at −0.35 eV."]}, "run_times": {"this_property": ["Our DFT code, r²SCAN single point with density of states, 2 runs (7 atoms, 9×9×9 k-mesh, 16×16×16 k-mesh for the density of states): 41 to 46 s each on 16 vCPUs (AMD EPYC).", "Of these, the runs added for the analysis of the shells (methods run: r²SCAN) used 11 vCPU-minutes.", "Of these, the runs added for the analysis of the Fermi level (methods run: r²SCAN) used 12 vCPU-minutes.", "A calculation may also rest on runs that weren't added for it."]}}